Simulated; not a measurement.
{"formula": "GaAlN2", "space_group": "I-42d", "property": "point defect", "of": {"defect": "interstitial Al"}, "method": {"name": "r²SCAN supercell at one k-point, searched from several starting structures in PBEsol, corrected for its size, and set against HSE06's band edges", "program": "VASP 6.6.1, with our DFT code for the band edges and the permittivity, and pydefect 0.10.1 for the correction", "known_error": "This sort of defect wasn't checked systematically, but donors' levels deeper than 0.1 eV were 0.4 eV from measured ones on average, and anion vacancies' 0.6 eV; formation energies were 0.5 eV off for Schottky and Frenkel pairs, nearly all in halides, and a like calculation of neutral oxygen vacancies was 0.8 eV off."}, "notes": ["The remaining notes are on the crystal's structure and ground state.", "The gap in r²SCAN is typically 20 to 30% too narrow, by our tests."], "caution": "Some of these results are doubtful; see the notes after them.", "structure": {"cell": {"a": 4.432, "c": 8.871}, "sites": [["Ga", "4a", 0, 0, 0], ["Al", "4b", 0, 0, 0.5], ["N", "8d", 0.2626, 0.25, 0.125]], "relaxed_in": "r²SCAN", "starting_structure": "a calculated one from the Alexandria database"}, "values": {"host_band_gap_eV": 4.23, "stable_charges": [3, 2], "further_charges_may_be_stable": true, "transition_levels": [{"charges": "+3/+2", "above_valence_band_eV": null, "below_conduction_band_eV": null}], "formation_energy_with_fermi_level_at_valence_band_top_eV": {"+3": -0.85, "+2": null}, "formation_energy_with_fermi_level_in_mid_gap_eV": 5.5, "growth_for_these_energies": {"favours_the_defect": "most", "chemical_potentials_from_elements_at_0_K_eV": {"Al": -1.96}, "in_equilibrium_with": ["the phases into which the crystal would decompose, in its place", "elemental Ga", "solid AlN from the Materials Project"]}, "opposite_growth": {"chemical_potentials_from_elements_at_0_K_eV": {"Al": -2.23}, "in_equilibrium_with": ["the phases into which the crystal would decompose, in its place", "N₂ gas at 1000 K and 1 bar", "solid GaN from the Materials Project"], "adds_to_formation_energy_eV": 0.28}, "unpaired_electrons": {"+3": 0, "+2": 1}}, "ground_state": {"method": "r²SCAN", "program": "our DFT code", "energy_above_hull_meV_per_atom": 14, "magnetic_order": "none"}, "notes_on_the_results": {"notes": ["Charges from +3 to −1 were calculated, in a supercell of 80 atoms whose images lie 9.9 Å apart. There, at one mean-value k-point, away from Γ, VASP relaxed 16 defect structures with PBEsol, and then, with r²SCAN, the best at each charge that the defect held. A relaxation stops, often at its first step in the second functional, once it is predicted to gain under 4 meV more in the first or 8 meV in the second, and that gain is counted. One that runs out of steps may have up to 50 meV left. The size correction (after Kumagai and Oba) uses a static permittivity of 8.9.", "Aligned by the mean electrostatic potential, HSE06's valence-band top lies 0.62 eV below r²SCAN's, and its conduction-band bottom 0.17 eV above r²SCAN's, whose gap is 3.43 eV with the supercell's settings. Unless it is said below, a deep level stays put while those edges move, so its depth changes by that edge's shift.", "At a charge of +3, it has 4 N at 1.83 Å. At a charge of 0, with one unpaired electron and 35% of the atoms' spin on one Ga, it has 4 N at 1.89 to 2.11 Å and 1 Ga at 2.25 Å. At a charge of −1, it has 4 N at 1.87 to 2.17 Å and 1 Ga at 2.25 Å. At a charge of +2 the defect has the localised electron. 32% of its orbital is on one Ga, with 50% in all on four N nearby. The Ga's 4 bonds to N, of 1.86 to 2.11 Å, lengthen by between 0.02 and 0.34 Å.", "At a charge of +1 it or the atoms near it can rearrange, but the best such structure that was found misses being stable by 0.41 eV where it comes nearest: it has 3 N at 1.86 to 1.98 Å and 1 Ga at 2.19 Å, and one Ga atom has moved 1.7 Å away from it.", "These energies put the crystal 14 meV per atom above its competing phases of other formulas, which is within the functional's error, so it is taken as level with them, which narrows the chemical potentials' range or fixes them. From its element at 0 K, whatever else that would form, it costs 1.96 eV less.", "The following capture's numbers are only for information, and aren't settled, since the energy of one of its two charges isn't. At a charge of +2 the defect can capture a hole from the valence-band top, which frees 2.96 eV. The atoms then move, by 2.4 amu^½ Å in mass-weighted distance, and give 1.48 eV to phonons, so the emission peaks at 1.48 eV. Of that relaxation, 0.13 eV is the correction for the cell's size, mostly for the ions' polarisation beyond it. The motion and its forces are only those within the cell. By the forces that set off that motion, the phonons' mean energy is 59 meV, and so the Huang–Rhys factor is 25. That makes the band 0.70 eV wide at half its height in the cold, and 0.77 eV at 300 K. The two states' parabolas cross 0.37 eV up, which is the classical barrier to capture without light. Any error in HSE06's gap passes into these energies.", "These further numbers aren't settled. By r²SCAN's own states, at +3, +2, +1, 0 and −1, without the trapped one, the metastable (+2/+1) lies 0.80 eV below the conduction-band bottom, and (+3/0) lies 0.70 eV below the conduction-band bottom. A carrier in a wide orbital is counted from its band edge there, and moves with it from r²SCAN to HSE06. The energy of so spread an electron depends on the cell. At its one k-point, the perfect crystal's lowest empty level lies 0.80 eV above the conduction-band bottom.", "At a charge of +2 the electron is loosely trapped. In our tests such ones came out up to 1.1 eV deeper than in HSE06, so that charge's energy and levels aren't settled. Whether a charge more negative than +2 is stable isn't known, since that turns on an energy that this method can't give.", "These numbers aren't settled, and are only for information. With the Fermi level at the valence-band top, the formation energy came out at 2.11 eV at a charge of +2, 9.75 eV at 0 and 13.93 eV at −1. A localised carrier's energy is from an orbital of the distorted cell without it, and moves with its band edge from r²SCAN to HSE06. Counted from the valence-band top, the runs put the level (+3/+2) at 2.96 eV, the level (+2/0) at 3.82 eV and the level (0/−1) at 4.18 eV.", "N₂ is taken as no richer than at 1000 K and 1 bar, and all else is at 0 K. With the Fermi level less than 0.28 eV above the valence-band top its energy is below zero, so it would form until it had pushed the Fermi level back.", "The size correction reaches 2.7 eV, so the energy at a charge of +3 is less sure. Each charge's spin was chosen in PBEsol, at a k-point that splits degenerate levels, so a higher one may be the true one. Only its likeliest places were calculated, so a lower one may have been missed. Only the nearest neighbours are listed, so longer bonds may be left out. HSE06 often makes so wide a gap too narrow, by a few tenths of an eV or, in the widest, by over 2 eV, so levels may lie further from one edge or both than is given, and one just inside the true gap may be missed. The edges' error also passes into the formation energies of charged states, and of those with a shallow or localised carrier.", "The remaining notes are on the crystal's structure and ground state.", "Another structure of this formula, one from the Materials Project in space group P3m1, lies 6 meV per atom below the crystal."]}, "run_times": {"this_property": ["Our DFT code, r²SCAN single point (8 atoms, 5×5×5 k-mesh): 5 s on 4 vCPUs (AMD EPYC).", "Our DFT code, HSE06 single point with band energies (8 atoms, 75 k-points, bands at 1 k-point): 14 s on 16 vCPUs (AMD EPYC).", "Our DFT code, r²SCAN single point with band energies (8 atoms, 245 k-points, bands at 4 k-points): 5 s on 4 vCPUs (AMD EPYC).", "Our DFT code, r²SCAN DFPT Γ-point phonons, permittivity and Born charges with their ground state (8 atoms, 5×5×5 k-mesh, further k-points of its own for the field's response): 22 s on 4 vCPUs (AMD EPYC).", "pydefect, finite-size charge corrections, 21 runs: 2 to 4 s each on 4 vCPUs, summing to 48 s.", "Its runs, timed or not, include those on the perfect crystal, and any on an element, but not those behind its hull of competing phases."]}}